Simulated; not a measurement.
{"property": "core-level binding energies and their shifts (XPS)", "surface": "amorphous Si₃N₄ with 4.3 NH₂ and 4.3 NH per nm²", "species": "Si2Cl6 (hexachlorodisilane), adsorbed whole. 1 of its Si is bonded to 1 N of the surface. It accepts 3 hydrogen bonds. Within the slab 1 N–H bond opened and 1 N–H bond formed.", "structure_from": "r²SCAN+rVV10 in our DFT code relaxed it, after a search with a learned potential. It's the lowest structure found in which the adsorbate stays whole, and its reactions, which may lead lower, weren't searched for. In that functional it lies at -1.27 eV from the clean slab and the free adsorbate.", "slab": "The slab was cut from a glass that learned NEP potentials quenched from the melt, and that r²SCAN+rVV10 relaxed to zero stress. Its lower part is held, and the cut bonds there are capped with H. The learned PET-MAD-S 1.6 annealed both the glass and the slab's top, and r²SCAN+rVV10 then chose among several forms. Here its cell has 33 Si, 46 N, 28 H and 6 Cl in all, on 1.16 nm², which makes 0.86 of the added species per nm². This is one patch of 1.2 nm² of one glass, whose sites differ from each other and from other patches'. Its top has tetrahedra that share an edge, which may be unusually reactive. The clean face is metastable, as a rearranged form of a slab of 105 atoms lies about 2.9 eV lower in r²SCAN+rVV10.", "definition": "A binding energy is the energy that takes one electron out of that atom's core shell, with the other electrons relaxed and the nuclei held, as in the main line of an X-ray photoelectron spectrum (XPS). It counts from the clean face's vacuum level, with the substrate's own lines held where they are on the clean face, as spectra are aligned in practice. A measured spectrum counts from the sample's Fermi level, and so lies several eV lower, so it's the distances between the lines here, the substrate's included, that compare with one. A shift is this line less the other, so that a positive one is a higher binding energy. Its initial-state part is the change in the depth of the shell's Kohn–Sham level without a hole, and its final-state part is the rest, which is negative where the hole is better screened. Satellites, multiplets and vibrations are left out.", "method": "Plane-wave PAW DFT in VASP 6.6.1, in r²SCAN, HSE06 and PBEsol, all on that one structure, with a cutoff of 450 eV, real-space projectors, Gaussian smearing of 0.05 eV, the Γ point, and the Coulomb kernel cut off across the vacuum. The PAW files are Si_GW, N_GW, H and Cl_GW. Each energy is the difference of two self-consistent total energies, with and without the hole (ΔSCF). The hole is spherical and has no spin, and the rest of the core is frozen. The runs have no spin. The electron leaves the slab. Our own classical correction turns the thin slab, with a hole in every cell, into a thick solid with one hole. It treats the hole as a charge in a layered dielectric (after Komsa and Pasquarello, Phys. Rev. Lett. 110, 095505, 2013), whose permittivity is the slab's own answer to a field in r²SCAN. With a hole the bands' fillings are held, with few or no empty bands, so VASP's warnings of too few bands and of their order are expected. The energy is minimised until a step gains under 3 meV, or for at most 16 steps (twice, if those still gain over 30), in PBEsol from the ground state's orbitals, and then in each other functional from the last one's. That aims at the state which grows out of the ground state, though where the hole pulls an empty level down, electrons can drift into it. Charges are Bader's, from critic2, and count the hole's own. They're only a rough guide to a shift, since a hole makes its atom's basin swell, and the border between two atoms of one element moves easily. So a species' gain of Bader electrons overstates what the hole draws from the slab, most of all where its atom is bonded to the surface. A bond here is a distance within about 0.4 Å of the sum of two covalent radii.", "scale": "The calculation gives only differences, so each functional is made to match one measured line of each element, which no shift depends on: Si 2p3/2 at 107.1 eV in SiH4 gas (our estimate from the 107.3 eV that Ozaki et al., 2016 give for Si 2p, which we take for the doublet's centre); Cl 2p3/2 at 207.39 eV in HCl gas (as given by Beach, 1985); N 1s at 405.52 eV in NH3 gas (as given by Jana and Herbert, 2023).", "known_errors": "Our lab check was on OH, water and small molecules on oxides, half of them on TiO₂. r²SCAN missed 14 measured shifts between two lines of one element in one sample by 0.30 eV on average, or 11% of their mean size (HSE06 by 0.31 eV and PBEsol by 0.29 eV), and by 1.1 at most, and had the right sign in 14 of the 14 of 0.2 eV or more. It missed 4 distances between lines of unlike elements by 0.34 eV on average, or 0.16% (HSE06 by 0.26 eV and PBEsol by 0.53 eV), and by 0.5 at most. That met our own marks. It had no case like this one, with such a species on this sort of substrate, so these values' errors may be larger. On the molecules by which we chose the PAW files, r²SCAN's shifts differed on average from those of all-electron PySCF, whose whole core relaxes, by 0.18 eV for Si (7%; 6 molecules; 0.11 eV in the final-state part alone), 0.09 eV for Cl (3%; 7 molecules; 0.03 eV in the final-state part alone) and 0.04 eV for N (1%; 8 molecules; 0.02 eV in the final-state part alone). In tests on a few insulators and semiconductors, a line moved by 0.03 eV on average and 0.16 at most with the holes twice as far apart, at the same coverage (21 holes, in PBEsol); by 0.03 eV on average and 0.10 at most with a thicker slab (9 holes, in PBEsol); by 0.01 eV on average and 0.08 at most with a finer k-mesh (15 holes, in PBEsol); by 0.03 eV on average and 0.13 at most with a cutoff of 600 eV and exact projectors (9 holes, in r²SCAN). Between our thin slabs of one compound, the distance of the substrate's own lines from each other varies by up to about 0.4 eV (0.7 in SrTiO₃). No shift of a surface species from a free molecule was checked against measurements, and such a one also has the error of the face's vacuum level. The lines are for this coverage, and include the field of the species in the other cells. In three PBEsol tests outside metals, a quarter of the coverage moved a line by 0.14 to 0.37 eV, or 14 to 27% of the species' change to the vacuum level. A line also depends on its structure: bonds 0.02 Å shorter moved one molecule's Hf 4f by 0.22 eV.", "substrate": {"about": "Its own lines are of a hole on one atom near the clean slab's middle, which is only 5 Å under its outermost atoms, moved by their initial-state shifts to the mean of that element's atoms there.", "binding_energy_eV": {"Si 2p3/2": {"r²SCAN": 105.23, "HSE06": 105.27, "PBEsol": 105.11}, "N 1s": {"r²SCAN": 401.02, "HSE06": 401.07, "PBEsol": 401.17}}, "standard_deviation_of_those_atoms'_levels_in_r²SCAN_eV": {"Si": 0.29, "N": 0.36}, "electronic_permittivity_in_the_slab's_middle_in_r²SCAN": 4.1, "change_of_the_vacuum_level_from_the_clean_face's_in_r²SCAN_eV": 1.67}, "lines": [{"line": "Si 2p3/2", "atom": "Si1", "which_is": "Si in Si2Cl6, bonded to 3 Cl and Si, and to N of the surface", "atoms_like_it_with_itself": 1, "bond_lengths_ang": {"Cl": [2.13, 2.27, 2.29], "Si": [2.36], "surface N": [1.72]}, "height_over_the_clean_face's_outermost_heavy_atom_ang": 0.6, "binding_energy_eV": {"r²SCAN": 105.94, "HSE06": 106.06, "PBEsol": 105.81}, "shifts": [{"from": "the substrate's own line", "eV": {"r²SCAN": 0.71, "HSE06": 0.79, "PBEsol": 0.7}, "initial-state_part_in_r²SCAN_eV": 0.9, "final-state_part_in_r²SCAN_eV": -0.19}, {"from": "free Si2Cl6's Si bonded to 3 Cl and Si", "eV": {"r²SCAN": -3.24, "HSE06": -3.24, "PBEsol": -3.25}, "initial-state_part_in_r²SCAN_eV": -2.08, "final-state_part_in_r²SCAN_eV": -1.16}], "in_r²SCAN": {"bader_charge_without_and_with_the_hole_e": [2.4, 1.45], "species'_gain_of_bader_electrons_with_the_hole": 0.33, "correction_for_the_hole's_images_already_included_eV": 2.75}}, {"line": "Cl 2p3/2", "atom": "Cl2", "which_is": "Cl in Si2Cl6, bonded to Si", "atoms_like_it_with_itself": 2, "bond_lengths_ang": {"Si": [2.27]}, "height_over_the_clean_face's_outermost_heavy_atom_ang": 1.9, "binding_energy_eV": {"r²SCAN": 202.16, "HSE06": 202.12, "PBEsol": 202.2}, "shifts": [{"from": "free Si2Cl6's Cl bonded to Si", "eV": {"r²SCAN": -4.3, "HSE06": -4.34, "PBEsol": -4.22}, "initial-state_part_in_r²SCAN_eV": -3.08, "final-state_part_in_r²SCAN_eV": -1.22}], "in_r²SCAN": {"bader_charge_without_and_with_the_hole_e": [-0.77, -0.01], "species'_gain_of_bader_electrons_with_the_hole": 0.12, "range_of_the_like_atoms'_initial-state_shifts_from_this_one_eV": [0.0, 0.18], "correction_for_the_hole's_images_already_included_eV": 2.84}}, {"line": "Cl 2p3/2", "atom": "Cl3", "which_is": "Cl in Si2Cl6, bonded to Si", "atoms_like_it_with_itself": 4, "bond_lengths_ang": {"Si": [2.04]}, "height_over_the_clean_face's_outermost_heavy_atom_ang": 3.6, "binding_energy_eV": {"r²SCAN": 203.69, "HSE06": 203.68, "PBEsol": 203.64}, "shifts": [{"from": "free Si2Cl6's Cl bonded to Si", "eV": {"r²SCAN": -2.76, "HSE06": -2.78, "PBEsol": -2.78}, "initial-state_part_in_r²SCAN_eV": -1.88, "final-state_part_in_r²SCAN_eV": -0.88}], "in_r²SCAN": {"bader_charge_without_and_with_the_hole_e": [-0.73, 0.03], "species'_gain_of_bader_electrons_with_the_hole": 0.12, "range_of_the_like_atoms'_initial-state_shifts_from_this_one_eV": [-0.15, 0.05], "correction_for_the_hole's_images_already_included_eV": 3.05}}, {"line": "Si 2p3/2", "atom": "Si4", "which_is": "Si in Si2Cl6, bonded to 3 Cl and Si", "atoms_like_it_with_itself": 1, "bond_lengths_ang": {"Cl": [2.04, 2.06, 2.07], "Si": [2.36]}, "height_over_the_clean_face's_outermost_heavy_atom_ang": 1.9, "binding_energy_eV": {"r²SCAN": 106.33, "HSE06": 106.44, "PBEsol": 106.2}, "shifts": [{"from": "the substrate's own line", "eV": {"r²SCAN": 1.1, "HSE06": 1.18, "PBEsol": 1.09}, "initial-state_part_in_r²SCAN_eV": 1.14, "final-state_part_in_r²SCAN_eV": -0.04}, {"from": "free Si2Cl6's Si bonded to 3 Cl and Si", "eV": {"r²SCAN": -2.85, "HSE06": -2.85, "PBEsol": -2.85}, "initial-state_part_in_r²SCAN_eV": -1.84, "final-state_part_in_r²SCAN_eV": -1.01}], "in_r²SCAN": {"bader_charge_without_and_with_the_hole_e": [1.96, 1.36], "species'_gain_of_bader_electrons_with_the_hole": 0.13, "correction_for_the_hole's_images_already_included_eV": 2.89}}, {"line": "N 1s", "atom": "N5", "which_is": "surface N bonded to H and Si, and to Si of the species", "atoms_like_it_with_itself": 1, "bond_lengths_ang": {"H": [1.01], "Si": [1.73], "species Si": [1.72]}, "height_over_the_clean_face's_outermost_heavy_atom_ang": -0.8, "binding_energy_eV": {"r²SCAN": 401.54, "HSE06": 401.56, "PBEsol": 401.59}, "shifts": [{"from": "the substrate's own line", "eV": {"r²SCAN": 0.52, "HSE06": 0.49, "PBEsol": 0.43}, "initial-state_part_in_r²SCAN_eV": 0.33, "final-state_part_in_r²SCAN_eV": 0.19}], "in_r²SCAN": {"bader_charge_without_and_with_the_hole_e": [-1.96, -1.58], "correction_for_the_hole's_images_already_included_eV": 2.59}}, {"line": "N 1s", "atom": "N6", "which_is": "surface N bonded to 3 H and Si", "atoms_like_it_with_itself": 1, "bond_lengths_ang": {"H": [1.02, 1.03, 1.05], "Si": [1.83]}, "hydrogen_bonds": ["donated to Cl, 2.26 Å from the H", "donated to N, 1.84 Å from the H"], "height_over_the_clean_face's_outermost_heavy_atom_ang": 0.0, "binding_energy_eV": {"r²SCAN": 404.86, "HSE06": 404.92, "PBEsol": 404.71}, "shifts": [{"from": "the substrate's own line", "eV": {"r²SCAN": 3.84, "HSE06": 3.85, "PBEsol": 3.54}, "initial-state_part_in_r²SCAN_eV": 2.84, "final-state_part_in_r²SCAN_eV": 1.0}], "in_r²SCAN": {"bader_charge_without_and_with_the_hole_e": [-1.55, -1.46], "correction_for_the_hole's_images_already_included_eV": 2.58}}], "agreement_of_the_functionals": {"shifts_whose_sign_they_agree_on": 8, "shifts_whose_sign_they_disagree_on": 0, "their_mean_span": "0.09 eV, or 4% of the shifts' mean size"}, "clean_face's_top_atoms'_binding_energies_in_r²SCAN_eV": ["N bonded to 2 H and Si, 1.0 Å deep: 402.50", "Si bonded to 4 N, 2.6 Å deep: 105.38", "N bonded to H and 2 Si, 2.2 Å deep: 401.38", "N bonded to 3 Si, 3.2 Å deep: 400.43", "N bonded to 3 Si, 3.0 Å deep: 401.13"], "structure": {"about": "In Å, with z along the outward normal. The atoms with lines are numbered, and the rest of the species and the slab's nearest atoms follow.", "cell_ang": [[10.728, 0.0, 0.0], [0.593, 10.854, 0.0], [0.0, 0.0, 23.0]], "atoms": ["Si1 0.00 0.00 0.00", "Cl2 -1.86 -0.42 1.24", "Cl3 1.34 1.37 3.01", "Si4 0.36 1.93 1.31", "N5 -0.93 -0.06 -1.44", "N6 -1.56 -3.41 -0.62", "Cl 1.48 3.43 0.42", "Cl -1.38 2.91 1.84", "Cl 0.90 -1.78 0.72", "Cl 1.96 0.46 -1.10", "H -1.89 0.17 -1.21", "H -1.78 -4.34 -0.25", "H -0.88 -2.96 0.00", "H -2.44 -2.84 -0.66", "Si -0.81 -0.72 -3.04", "Si -0.96 -3.63 -2.34", "H 2.68 -0.91 -2.94", "H 3.98 2.03 -1.24", "H -1.36 3.22 -0.82", "N -2.47 -0.87 -3.60", "N 0.09 -5.02 -2.17", "N -2.49 -3.64 -3.23", "N -0.03 -2.28 -2.86", "N -3.85 -1.99 -1.48", "H -7.65 -2.20 -1.08", "N 0.04 0.34 -4.16", "H -3.67 -1.09 -1.05", "H -6.31 -1.32 -1.44", "H 3.50 4.12 -2.00", "N -1.89 2.07 -3.73", "H -4.64 -2.43 -1.04", "N 2.40 -1.21 -3.87", "N 2.74 1.28 -4.24", "Si -2.95 0.76 -4.01"]}, "run_times": ["the ground state of a slab in VASP, in PBEsol and then r²SCAN and then HSE06, with its answer to a field (113 atoms): 383 s on 16 vCPUs (AMD EPYC).", "a core hole of a slab in VASP, in PBEsol and then r²SCAN and then HSE06, 6 runs (113 atoms): 193 to 569 s each on 16 vCPUs (AMD EPYC, Intel Xeon)."]}